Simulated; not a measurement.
{"formula": "Zn4SeS3", "space_group": "P-43m", "property": "a dopant's or impurity's charge states, levels and formation energy", "of": {"defect": "Zr on Zn's site"}, "series": ["Guests on Zn's site in Zn4SeS3 (P-43m)", "Zr on Zn's site in different crystals"], "results": {"r²SCAN": {"method": {"name": "r²SCAN supercell at one k-point, searched from several starting structures in PBEsol, corrected for its size, and set against HSE06's band edges, with the energies of the states that are stable or nearly so from a larger supercell of 96 atoms", "program": "VASP 6.6.1 for the supercells and the alignment of the band edges, and our DFT code for the host's permittivities, gap in HSE06 and competing phases, with our own scripts for the search, the relaxations and the size correction", "known_error": "As it's run here, against 33 measured levels of 4d and 5d metals on a site (21 in Si or Ge), this method was 0.18 eV off on average, or 14% of the gap (35% at worst), and mostly too high, where guessing mid-gap is 26% off. Any that it didn't find in the gap (5) count as at its edge. That passed our mark. The tests of the method as it's run here weren't blind: the calculation, and our rules for which values count, were refined after results on those cases had been seen, though nothing was fitted to them. Formation energies were checked only for 8 interstitial 3d metals in Si, and were 0.43 eV (16%) from measured ones on average, and mostly too low.", "formation_energies": "They are VASP's, all lowered by 0.01 eV, which is our DFT code's difference from it on single points at a charge of +2, each with its own elements. That is because VASP's PAW files here are lighter."}, "values": {"host_band_gap_in_HSE06_eV": 3.03, "stable_charges": [2, 1, 0], "transition_levels": [{"charges": "+2/+1", "above_valence_band_eV": 1.63, "below_conduction_band_eV": 1.4}, {"charges": "+1/0", "above_valence_band_eV": 2.52, "below_conduction_band_eV": 0.52}], "formation_energy_with_fermi_level_at_valence_band_top_eV": {"+2": -1.34, "+1": 0.28, "0": 2.8, "-1": 5.89, "-2": 9.34}, "formation_energy_with_fermi_level_in_mid_gap_eV": 1.69, "growth_for_these_energies": {"favours_the_defect": "most", "chemical_potentials_from_elements_at_0_K_eV": {"Zr": -1.83, "Zn": -0.07}, "in_equilibrium_with": ["the phases into which the crystal would decompose, in its place", "solid ZnS from the Materials Project", "solid ZrS (structure by analogy)"]}, "unpaired_electrons": {"+2": 0, "+1": 1, "0": 2}}, "bader_charges": {"method": "Bader's partition of r²SCAN's density in our DFT code, on VASP's structures and spins, in units of e. They are usually much smaller than formal charges.", "by_the_cell's_charge": {"+2": {"guest": 2.12, "atom_that_it_replaces": 0.93, "nearest_neighbours": [{"element": "Se", "count": 1, "mean_charge": -0.9, "in_the_perfect_crystal": -0.84}, {"element": "S", "count": 3, "mean_charge": -1.03, "in_the_perfect_crystal": -0.97}]}, "+1": {"guest": 1.83, "atom_that_it_replaces": 0.93, "nearest_neighbours": [{"element": "Se", "count": 1, "mean_charge": -0.93, "in_the_perfect_crystal": -0.84}, {"element": "S", "count": 3, "mean_charge": -1.06, "in_the_perfect_crystal": -0.97}]}, "0": {"guest": 1.48, "atom_that_it_replaces": 0.93, "nearest_neighbours": [{"element": "Se", "count": 1, "mean_charge": -0.95, "in_the_perfect_crystal": -0.84}, {"element": "S", "count": 3, "mean_charge": -1.08, "in_the_perfect_crystal": -0.97}]}}}, "second_code": {"method": "Our DFT code repeated the stable states in r²SCAN as single points on VASP's structures and spins, with its own PAW files and its own energies of the elements. It then searched each for a lower electronic state, with the spin free and the atoms held. The structures, the band edges, any change in a larger supercell and any hydrogen-like estimate are taken from the first calculation, so those aren't checked.", "levels_above_valence_band": {"(+2/+1)": {"VASP_eV": 1.63, "dft_eV": 1.65, "difference_as_percent_of_the_gap": 0.6}, "(+1/0)": {"VASP_eV": 2.52, "dft_eV": 2.52, "difference_as_percent_of_the_gap": 0.2}}, "formation_energy_from_the_elements_in_mid_gap": {"VASP_eV": -0.06, "dft_eV": -0.07}, "search_by_charge": {"+2": "It found no state more than 0.05 eV lower.", "+1": "It found no state more than 0.05 eV lower.", "0": "It found no state more than 0.05 eV lower."}}, "g0w0": {"method": "Our DFT code ran G₀W₀ from r²SCAN, without spin–orbit coupling, on the host's own cell, with a k-mesh of 3×3×3, and on the defect's closed shells, with the supercell's 48 sites and one k-point. A closed shell's quasiparticle gives the level with the atoms held, and our own code corrects that for the cell's size, taking its charge as a point. VASP's energy of the relaxation that follows is added where an electron leaves, and subtracted where one arrives. A level that takes several electrons at once is the mean of its steps. These levels weren't converged in the cell's size or checked against measurements, and a d or f level can depend strongly on the functional from which G₀W₀ starts.", "host's_gap_eV": 3.4, "levels": {"(+2/+1)": {"r²SCAN's_level_as_percent_of_HSE06's_gap": 54, "G₀W₀'s_level_above_its_valence_band_eV": 1.96, "as_percent_of_its_gap": 58, "steps": [{"from_charge": 2, "to_charge": 1, "G₀W₀'s_level_with_the_atoms_held_eV": 2.23, "r²SCAN's_relaxation_energy_eV": 0.3, "change_in_a_larger_supercell_eV": 0.04}]}}}}, "HSE06": {"method": {"name": "HSE06 supercell at one k-point, with the atoms relaxed from where r²SCAN left them after a search in PBEsol, and corrected for its size, with r²SCAN's changes of energy in a larger supercell of 96 atoms", "program": "Our DFT code, after the semilocal runs in VASP 6.6.1, with our own scripts for the search, the relaxations and the size correction", "known_error": "As it's run here, against 33 measured levels of 4d and 5d metals on a site (21 in Si or Ge), this method was 0.12 eV off on average, or 10% of the gap (32% at worst), and mostly too high, where guessing mid-gap is 26% off. Any that it didn't find in the gap (6) count as at its edge. That passed our mark. The tests of the method as it's run here weren't blind: the calculation, and our rules for which values count, were refined after results on those cases had been seen, though nothing was fitted to them."}, "values": {"host_band_gap_eV": 3.03, "stable_charges": [2, 1, 0], "transition_levels": [{"charges": "+2/+1", "above_valence_band_eV": 1.57, "below_conduction_band_eV": 1.46}, {"charges": "+1/0", "above_valence_band_eV": 2.58, "below_conduction_band_eV": 0.45}], "capture_of_a_carrier": {"charge_before": 1, "captures": "hole", "zero_phonon_line_eV": 1.57, "relaxation_energy_eV": 0.39, "mean_phonon_energy_meV": 34, "huang_rhys_factor": 11.5, "classical_barrier_to_nonradiative_capture_eV": 0.89, "emission_peak_if_radiative_eV": 1.18, "emission_width_at_300_K_eV": 0.36}}}, "DD-RSH-CAM": {"method": {"name": "DD-RSH-CAM supercell at one k-point, with the atoms relaxed from where r²SCAN left them after a search in PBEsol, and corrected for its size, with r²SCAN's changes of energy in a larger supercell of 96 atoms", "program": "Our DFT code, after the semilocal runs in VASP 6.6.1, with our own scripts for the search, the relaxations and the size correction", "known_error": "As it's run here, against 31 measured levels of 4d and 5d metals on a site (21 in Si or Ge), this method was 0.17 eV off on average, or 13% of the gap (32% at worst), and mostly too high, where guessing mid-gap is 25% off. Any that it didn't find in the gap (6) count as at its edge. That passed our mark. It gave no value for 2 more. The tests of the method as it's run here weren't blind: the calculation, and our rules for which values count, were refined after results on those cases had been seen, though nothing was fitted to them."}, "values": {"host_band_gap_eV": 3.71, "stable_charges": [2, 1, 0, -1], "transition_levels": [{"charges": "+2/+1", "above_valence_band_eV": 1.93, "below_conduction_band_eV": 1.77}, {"charges": "+1/0", "above_valence_band_eV": 2.98, "below_conduction_band_eV": 0.72}, {"charges": "0/-1", "above_valence_band_eV": 3.67, "below_conduction_band_eV": 0.04}], "capture_of_a_carrier": {"charge_before": 1, "captures": "hole", "zero_phonon_line_eV": 1.93, "relaxation_energy_eV": 0.41, "mean_phonon_energy_meV": 35, "huang_rhys_factor": 11.6, "classical_barrier_to_nonradiative_capture_eV": 1.42, "emission_peak_if_radiative_eV": 1.53, "emission_width_at_300_K_eV": 0.37}}}}, "formation_energy_from_the_elements_in_mid_gap": {"about": "The guest comes from its element at 0 K, and any atom that it replaces returns to its own, so no compound limits their chemical potentials. The Fermi level is in the middle of HSE06's gap, and each method has its own lowest charge there. The elements have r²SCAN's structures and magnetic orders in each method, but for weak moments and moves worth under 0.05 eV, and any change that r²SCAN found in a larger supercell is added in each. Unless it's noted otherwise, the r²SCAN and rev-vdW-DF2 values are VASP's, shifted by our DFT code's difference from it on single points in r²SCAN. The HSE06 value comes from the same code and supercells as its levels, with no dispersion forces. The rev-vdW-DF2 value comes from single points in VASP on r²SCAN's structures and spins, at each charge within 0.5 eV of the lowest in r²SCAN. HSE06's and rev-vdW-DF2's formation energies haven't been checked against measurements. HSE06's value rests on elemental Zr, and a hybrid is poorly suited to a metal with partly filled d bands.", "r²SCAN": {"program": "VASP, shifted towards our DFT code", "charge": 2, "energy_eV": -0.07}, "HSE06": {"program": "our DFT code", "charge": 2, "energy_eV": 0.08, "by_charge_with_fermi_level_at_valence_band_top_eV": {"+2": -2.95, "+1": -1.38, "0": 1.2}}, "rev-vdW-DF2": {"program": "VASP, shifted towards our DFT code", "charge": 2, "energy_eV": 0.12}, "agreement": {"on_the_sign": "too near zero to tell", "spread_eV": 0.19}}, "explaining_quantities": {"about": "These are for the first supercell, and the charges that came out stable, except those whose energy is only an estimate. Each functional relaxes from the last one's structure, and stops once it's predicted to gain under 8 meV more (16 in r²SCAN, after its first step), so distances may be a few hundredths of an Å off its own minimum, or still the last one's. One k-point can split bonds that should be equal, by as much as 6% for a soft centre in a narrow gap, and so a splitting of that size doesn't show a real distortion. A guest's move off its site may be false too. Orbitals are Kohn–Sham ones at the supercell's one k-point, which misses the band edges, and count from that functional's own valence-band top with no correction for the cell's charge, so they aren't transition levels. The nearest atoms needn't all be bonded.", "host_band_edges_on_r²SCAN's_structure_with_the_mean_potentials_aligned": {"r²SCAN": {"valence_band_top_eV": 0.0, "conduction_band_bottom_eV": 2.4}, "HSE06": {"valence_band_top_eV": -0.42, "conduction_band_bottom_eV": 2.62}}, "host_static_permittivity_in_r²SCAN_principal_values": [8.8, 8.8, 8.8], "r²SCAN": {"moments_and_shares": "within VASP's atomic spheres", "nearest_atoms_of_the_replaced_atom_Å": {"S": [2.34, 2.34, 2.34], "Se": [2.42]}, "by_charge": {"+2": {"no_atom_moved_in_this_functional": true, "nearest_atoms_Å": {"S": [2.43, 2.44, 2.44], "Se": [2.53]}, "guest_off_its_site_Å": 0.05, "largest_move_of_a_host_atom_Å": 0.13, "the_cell's_moment_μB": 0, "highest_filled_orbital": {"eV": -0.59, "percent_on_the_guest": 0}, "lowest_empty_orbital": {"eV": 1.78, "percent_on_the_guest": 78}}, "+1": {"nearest_atoms_Å": {"S": [2.49, 2.5, 2.51], "Se": [2.62]}, "guest_off_its_site_Å": 0.1, "largest_move_of_a_host_atom_Å": 0.21, "the_cell's_moment_μB": 1, "moment_on_the_guest_μB": 0.65, "highest_filled_orbital": {"eV": 1.63, "percent_on_the_guest": 80}, "lowest_empty_orbital": {"eV": 2.22, "percent_on_the_guest": 80}}, "0": {"nearest_atoms_Å": {"S": [2.53, 2.53, 2.53], "Se": [2.62]}, "guest_off_its_site_Å": 0.08, "largest_move_of_a_host_atom_Å": 0.22, "the_cell's_moment_μB": 2, "moment_on_the_guest_μB": 1.17, "highest_filled_orbital": {"eV": 2.39, "percent_on_the_guest": 80}, "lowest_empty_orbital": {"eV": 3.41, "percent_on_the_guest": 41}}}}, "HSE06": {"moments_and_shares": "Hirshfeld's and Voronoi's, in our DFT code", "nearest_atoms_of_the_replaced_atom_Å": {"S": [2.34, 2.34, 2.34], "Se": [2.42]}, "by_charge": {"+2": {"nearest_atoms_Å": {"S": [2.42, 2.42, 2.42], "Se": [2.53]}, "guest_off_its_site_Å": 0.04, "largest_move_of_a_host_atom_Å": 0.13, "the_cell's_moment_μB": 0, "highest_filled_orbital": {"eV": -0.62, "percent_on_the_guest": 0}, "lowest_empty_orbital": {"eV": 2.52, "percent_on_the_guest": 60}}, "+1": {"nearest_atoms_Å": {"S": [2.47, 2.48, 2.48], "Se": [2.6]}, "guest_off_its_site_Å": 0.1, "largest_move_of_a_host_atom_Å": 0.19, "the_cell's_moment_μB": 1, "moment_on_the_guest_μB": 0.74, "highest_filled_orbital": {"eV": 1.63, "percent_on_the_guest": 64}, "lowest_empty_orbital": {"eV": 3.07, "percent_on_the_guest": 62}}, "0": {"nearest_atoms_Å": {"S": [2.51, 2.51, 2.51], "Se": [2.62]}, "guest_off_its_site_Å": 0.09, "largest_move_of_a_host_atom_Å": 0.2, "the_cell's_moment_μB": 2, "moment_on_the_guest_μB": 1.4, "highest_filled_orbital": {"eV": 2.53, "percent_on_the_guest": 64}, "lowest_empty_orbital": {"eV": 4.09, "percent_on_the_guest": 25}}}}, "DD-RSH-CAM": {"moments_and_shares": "Hirshfeld's and Voronoi's, in our DFT code", "nearest_atoms_of_the_replaced_atom_Å": {"S": [2.34, 2.34, 2.34], "Se": [2.42]}, "by_charge": {"+2": {"nearest_atoms_Å": {"S": [2.41, 2.42, 2.42], "Se": [2.53]}, "guest_off_its_site_Å": 0.05, "largest_move_of_a_host_atom_Å": 0.13, "the_cell's_moment_μB": 0, "highest_filled_orbital": {"eV": -0.62, "percent_on_the_guest": 0}, "lowest_empty_orbital": {"eV": 3.15, "percent_on_the_guest": 59}}, "+1": {"nearest_atoms_Å": {"S": [2.46, 2.47, 2.47], "Se": [2.6]}, "guest_off_its_site_Å": 0.1, "largest_move_of_a_host_atom_Å": 0.18, "the_cell's_moment_μB": 1, "moment_on_the_guest_μB": 0.75, "highest_filled_orbital": {"eV": 1.7, "percent_on_the_guest": 64}, "lowest_empty_orbital": {"eV": 3.74, "percent_on_the_guest": 60}}, "0": {"nearest_atoms_Å": {"S": [2.52, 2.52, 2.52], "Se": [2.62]}, "guest_off_its_site_Å": 0.09, "largest_move_of_a_host_atom_Å": 0.2, "the_cell's_moment_μB": 2, "moment_on_the_guest_μB": 1.41, "highest_filled_orbital": {"eV": 2.63, "percent_on_the_guest": 65}, "lowest_empty_orbital": {"eV": 4.72, "percent_on_the_guest": 24}}, "-1": {"nearest_atoms_Å": {"S": [2.45, 2.47, 2.55], "Se": [2.71], "Zn": [2.92, 2.93]}, "guest_off_its_site_Å": 0.38, "largest_move_of_a_host_atom_Å": 0.7, "the_cell's_moment_μB": 1, "moment_on_the_guest_μB": 0.74, "highest_filled_orbital": {"eV": 2.12, "percent_on_the_guest": 64}, "lowest_empty_orbital": {"eV": 4.22, "percent_on_the_guest": 49}}}}}, "structure": {"host": {"relaxed_in": "r²SCAN", "relaxed_by": "our DFT code", "cell": {"a": 5.459}, "sites": [["Zn", "4e", 0.2564, 0.2564, 0.2564], ["Se", "1a", 0, 0, 0], ["S", "3c", 0, 0.5, 0.5]], "starting_structure": "an ordered model of a disordered alloy, made by putting other elements into a structure from the Materials Project or the Crystallography Open Database and relaxing it with the learned potential PET-OMat"}, "defect_in_r²SCAN": {"supercell_vectors_Å": [[-5.459, -5.459, 5.459], [-5.459, 5.459, 5.459], [-5.459, 0.0, -10.918]], "the_16_nearest_atoms_from_the_guest_by_charge_Å": {"+2": [["S", 1.35, -1.5, 1.37], ["S", 1.35, 1.37, -1.49], ["S", -1.5, 1.36, 1.35], ["Se", -1.47, -1.45, -1.46], ["Zn", 2.69, 2.7, 0.05], ["Zn", 0.03, 2.7, 2.7], ["Zn", 2.7, 0.04, 2.71], ["Zn", 2.69, -0.08, -2.9], ["Zn", -0.12, 2.69, -2.9], ["Zn", 2.7, -2.91, -0.07], ["Zn", -2.92, -0.08, 2.7], ["Zn", -2.92, 2.7, -0.1], ["Zn", -0.08, -2.91, 2.72], ["Zn", 0.01, -2.88, -2.89], ["Zn", -2.91, -2.88, 0.02], ["Zn", -2.91, 0.04, -2.89]], "+1": [["S", 1.37, -1.58, 1.35], ["S", -1.56, 1.43, 1.33], ["S", 1.35, 1.43, -1.55], ["Se", -1.52, -1.51, -1.5], ["Zn", 2.65, -0.01, 2.64], ["Zn", -0.04, 2.69, 2.66], ["Zn", 2.66, 2.72, -0.05], ["Zn", -2.92, -0.05, 2.62], ["Zn", 2.63, -0.05, -2.91], ["Zn", -0.09, -2.91, 2.67], ["Zn", 2.68, -2.92, -0.09], ["Zn", -0.1, 2.69, -2.93], ["Zn", -2.94, 2.71, -0.11], ["Zn", -0.06, -2.87, -2.91], ["Zn", -2.9, 0.0, -2.89], ["Zn", -2.92, -2.88, -0.05]], "0": [["S", -1.57, 1.42, 1.39], ["S", 1.4, -1.57, 1.4], ["S", 1.39, 1.42, -1.57], ["Se", -1.51, -1.51, -1.52], ["Zn", 2.65, -0.04, 2.66], ["Zn", 2.65, 2.68, -0.06], ["Zn", -0.06, 2.67, 2.66], ["Zn", 2.64, -0.03, -2.89], ["Zn", -2.9, -0.03, 2.64], ["Zn", -0.04, -2.9, 2.65], ["Zn", 2.66, -2.9, -0.04], ["Zn", -2.9, 2.67, -0.05], ["Zn", -0.05, 2.67, -2.91], ["Zn", -2.87, -2.87, -0.06], ["Zn", -0.06, -2.87, -2.87], ["Zn", -2.87, -0.04, -2.88]]}}}, "notes": {"on all the methods": ["Charges from +2 to −4 were calculated, in a supercell of 48 atoms whose images lie 9.5 Å apart. There, at one mean-value k-point, away from Γ, VASP relaxed 71 defect structures with PBEsol, and then, with r²SCAN, the best at each charge that the defect held. A relaxation stops, often at its first step in the second functional, once it is predicted to gain under 4 meV more in the first or 8 meV in the second (16 after its first step), and that gain is counted. One that runs out of steps may have up to 50 meV left. The size correction (after Kumagai and Oba) uses a static permittivity of 8.8. Of the structures in PBEsol, 28 began from random distortions, at charges of +2, +1, 0, −1 and −2. Where PBEsol left other forms near the best there, the lowest few were relaxed in r²SCAN too. Last, six in PBEsol began from the best structure of a nearby charge. That stage, with its finds carried to nearby charges, lowered the first supercell's own state by 0.11 eV at −1.", "Only the nearest neighbours are listed, so longer bonds may be left out.", "Every value leaves out spin–orbit coupling, which in r²SCAN narrows the host's gap by 0.05 eV (2%).", "The host was relaxed with its symmetry kept. On a coarser k-mesh that both codes took, VASP's gap with the supercell's PAW files differs from our DFT code's in HSE06 by −0.020 eV (−0.7%), and in DD-RSH-CAM by −0.018 eV (−0.5%).", "DD-RSH-CAM's share of exact exchange comes from the electronic permittivity in r²SCAN, and wasn't made self-consistent. Fitted to the screening in the random-phase approximation on r²SCAN's bands, its inverse range is 1.28 Å⁻¹.", "The search can still miss a lower structure. In 91 settled defects of a random sample, twelve further random starting structures at each charge that they held lowered the least energy at some Fermi level by over 0.1 eV in 11, in r²SCAN's first supercell. The median of those falls was 0.4 eV (17% of the gap), and the largest 1.9 eV. Counting unstable charges too, 27 of 424 states fell by over 0.1 eV. This record's values include no such further random structures.", "At a charge of −1, the stage with random starts replaced the search's earlier state, for a gain of under 0.5 eV. That earlier state didn't go on to any larger supercell or hybrid, where it could be the lower. ", "To scale any error here, 0.1 eV is 3.3% of this crystal's gap in HSE06. The tests and other runs of ours that the methods' notes cite mostly used earlier builds of the programs."], "on r²SCAN": ["Aligned by the mean electrostatic potential, HSE06's valence-band top lies 0.42 eV below r²SCAN's, and its conduction-band bottom 0.22 eV above r²SCAN's, whose gap is 2.40 eV with the supercell's settings. Unless it is said below, a deep level stays put while those edges move, so its depth changes by that edge's shift.", "With r²SCAN, VASP also relaxed the states that are stable or nearly so in a larger supercell, of 96 atoms whose images lie 13.4 Å apart, and corrected them likewise. That changed their energies by −0.06 eV at +2, −0.02 eV at +1, −0.03 eV at 0 and +0.05 eV at −1. The results include those changes, while the structures and the relaxation that follows a capture are the first cell's. Any other charge takes the change of the nearest one that was repeated. Counting from the valence-band top, the first cell alone gave (+2/+1) at 1.59 eV; (+1/0) at 2.52 eV; (0/−1) at 3.02 eV.", "No negative state was found to be stable in the gap (though the crossing (0/−1) lies only 0.06 eV inside the conduction band).", "At a charge of +2, it has 3 S at 2.43 Å and 1 Se at 2.53 Å, where Zn had 3 S at 2.34 Å and 1 Se at 2.42 Å. At a charge of +1, with one unpaired electron and 86% of the atoms' spin on one Zr, it has 3 S at 2.50 Å and 1 Se at 2.62 Å, where Zn had 3 S at 2.34 Å and 1 Se at 2.42 Å. At a charge of 0, with two unpaired electrons and 83% of the atoms' spin on one Zr, it has 3 S at 2.53 Å and 1 Se at 2.62 Å, where Zn had 3 S at 2.34 Å and 1 Se at 2.42 Å.", "These energies put the crystal 8 meV per atom above its competing phases of other formulas, which is within the functional's error, so it is taken as level with them, which narrows the chemical potentials' range or fixes them.", "Of that relaxation, 0.14 eV is the correction for the cell's size, mostly for the ions' polarisation beyond it. The motion and its forces are only those within the cell. By the forces that set off that motion, the phonons' mean energy is 34 meV, and so the Huang–Rhys factor is 11. That makes the band 0.27 eV wide at half its height in the cold, and 0.35 eV at 300 K. The two states' parabolas cross 1.0 eV up, which is the classical barrier to capture without light. Any error in HSE06's gap passes into these energies. Stiff modes rule the phonons' mean energy, so the Huang–Rhys factor is a lower bound. This isn't the light of a transition within Zr's own d or f shells, which wasn't calculated. In our tests of an earlier version of this method in GaN, emission peaks were 0.15 to 0.9 eV too low, or 4 to 26% of its gap.", "Where Zr has a partly filled d or f shell, its levels are less sure, since r²SCAN misplaces such a shell.", "With the Fermi level at the valence-band top, the formation energy is 13.77 eV at a charge of −3 and 18.34 eV at −4. By these runs those charges are never stable, and in a larger cell the defect may not keep them.", "With the Fermi level less than 0.67 eV above the valence-band top its energy is below zero, so it would form until it had pushed the Fermi level back.", "HSE06 often makes so wide a gap too narrow, by a few tenths of an eV or, in the widest, by over 2 eV, so levels may lie further from one edge or both than is given, and one just inside the true gap may be missed. The edges' error also passes into the formation energies of charged states, and of those with a shallow or localised carrier.", "The chemical potentials rest on energies at 0 K in r²SCAN, by our DFT code, of the elements, the host and any competing phases, each relaxed within its symmetry and searched for lower magnetic states in small cells. Those phases were picked from lists of known and predicted crystals by earlier calculations and learned potentials' estimates, so one may have been missed. Unmeasured cells that seem to be only the host with a little of the guest weren't counted.", "The formation energy depends only on the difference between the two chemical potentials, and other pairs may give the same."], "on HSE06": ["Our DFT code then relaxed the perfect cell and eight of the defect's structures in HSE06, on the same lattice. The perfect cell's atoms hardly moved. The valence-band top and the gap of 3.03 eV are HSE06's by our DFT code for the crystal's own cell, whose atoms were relaxed likewise, but on a k-mesh and with its symmetry kept. That hardly changed the gap.", "At each structure's end our DFT code searched for a lower electronic state, with the net spin free. The atoms were held in that search, so it can miss a state that is lower only once they have moved. For the states that count it found none more than 0.03 eV lower.", "With r²SCAN, VASP also relaxed the states that are stable or nearly so in a larger supercell, of 96 atoms whose images lie 13.4 Å apart, and corrected them likewise. That changed their energies by −0.06 eV at +2, −0.02 eV at +1, −0.03 eV at 0 and +0.05 eV at −1. HSE06 wasn't run in that cell, and its energies at those charges are given the same changes. Any other charge takes the change of the nearest one that was repeated.", "As the Fermi level rises through the gap, the defect's charge goes from +2 to +1, then 0. (+2/+1) lies 1.57 eV above the valence-band top and 1.46 eV below the conduction-band bottom. (+1/0) lies 2.58 eV above the valence-band top and 0.45 eV below the conduction-band bottom. No negative state was found to be stable in the gap (though the crossing (0/−1) lies only 0.14 eV inside the conduction band).", "At a charge of +2, it has 3 S at 2.42 Å and 1 Se at 2.53 Å, where Zn had 3 S at 2.34 Å and 1 Se at 2.42 Å. At a charge of +1, with one unpaired electron and 74% of the atoms' spin on one Zr, it has 3 S at 2.48 Å and 1 Se at 2.60 Å, where Zn had 3 S at 2.34 Å and 1 Se at 2.42 Å. At a charge of 0, with two unpaired electrons and 70% of the atoms' spin on one Zr, it has 3 S at 2.51 Å and 1 Se at 2.62 Å, where Zn had 3 S at 2.34 Å and 1 Se at 2.42 Å.", "The defect's own relaxation in HSE06 gained 0.01 eV at +2, 0.02 eV at +1, 0.00 eV at 0, 0.02 eV at −1, 0.03 eV at −2, 0.03 eV at −3 and 0.02 eV at −4.", "At a charge of +1 the defect can capture a hole from the valence-band top, which frees 1.57 eV. The atoms then move, by 1.9 amu^½ Å in mass-weighted distance, and give 0.39 eV to phonons, so the emission peaks at 1.18 eV. Of that relaxation, 0.15 eV is the correction for the cell's size, mostly for the ions' polarisation beyond it. The motion and its forces are only those within the cell. By the forces that set off that motion, the phonons' mean energy is 34 meV, and so the Huang–Rhys factor is 12. That makes the band 0.27 eV wide at half its height in the cold, and 0.36 eV at 300 K. The two states' parabolas cross 0.89 eV up, which is the classical barrier to capture without light. Any error in HSE06's gap passes into these energies. Stiff modes rule the phonons' mean energy, so the Huang–Rhys factor is a lower bound. This isn't the light of a transition within Zr's own d or f shells, which wasn't calculated. This hybrid's light, as it's calculated here, wasn't checked against measurement.", "Where Zr has a partly filled d or f shell, its levels are less sure, since its starting structures and spins come from semilocal functionals, and a hybrid too can misplace such a shell.", "HSE06 often makes so wide a gap too narrow, by a few tenths of an eV or, in the widest, by over 2 eV, so levels may lie further from one edge or both than is given, and one just inside the true gap may be missed."], "on DD-RSH-CAM": ["Our DFT code then relaxed the perfect cell and eight of the defect's structures in DD-RSH-CAM, on the same lattice. The perfect cell's atoms hardly moved. The valence-band top and the gap of 3.71 eV are DD-RSH-CAM's by our DFT code for the crystal's own cell, whose atoms were relaxed likewise, but on a k-mesh and with its symmetry kept. That widened the gap by 0.01 eV. DD-RSH-CAM's share of exact exchange falls from 100% at short range to 18% at long range, which is the inverse of the crystal's electronic permittivity, and is half way between at 0.4 Å.", "At each structure's end our DFT code searched for a lower electronic state, with the net spin free. The atoms were held in that search, so it can miss a state that is lower only once they have moved. For the states that count it found none more than 0.03 eV lower.", "With r²SCAN, VASP also relaxed the states that are stable or nearly so in a larger supercell, of 96 atoms whose images lie 13.4 Å apart, and corrected them likewise. That changed their energies by −0.06 eV at +2, −0.02 eV at +1, −0.03 eV at 0 and +0.05 eV at −1. DD-RSH-CAM wasn't run in that cell, and its energies at those charges are given the same changes. Any other charge takes the change of the nearest one that was repeated.", "As the Fermi level rises through the gap, the defect's charge goes from +2 to +1, then 0, then −1. (+2/+1) lies 1.93 eV above the valence-band top and 1.77 eV below the conduction-band bottom. (+1/0) lies 2.98 eV above the valence-band top and 0.72 eV below the conduction-band bottom. (0/−1) lies 3.67 eV above the valence-band top and 0.04 eV below the conduction-band bottom.", "That puts (+2/+1) 1.41 eV and (+1/0) 0.52 eV below HSE06's conduction-band bottom.", "At a charge of +2, it has 3 S at 2.42 Å and 1 Se at 2.53 Å, where Zn had 3 S at 2.34 Å and 1 Se at 2.42 Å. At a charge of +1, with one unpaired electron and 75% of the atoms' spin on one Zr, it has 3 S at 2.47 Å and 1 Se at 2.60 Å, where Zn had 3 S at 2.34 Å and 1 Se at 2.42 Å. At a charge of 0, with two unpaired electrons and 71% of the atoms' spin on one Zr, it has 3 S at 2.52 Å and 1 Se at 2.62 Å, where Zn had 3 S at 2.34 Å and 1 Se at 2.42 Å. At a charge of −1, with one unpaired electron and 73% of the atoms' spin on one Zr, it has 3 S at 2.45 to 2.55 Å, 1 Se at 2.71 Å and 2 Zn at 2.92 Å, where Zn had 3 S at 2.34 Å and 1 Se at 2.42 Å, and lies 0.4 Å off the site.", "The defect's own relaxation in DD-RSH-CAM gained 0.02 eV at +2, 0.04 eV at +1, 0.01 eV at 0, 0.07 eV at −1, 0.07 eV at −2, 0.07 eV at −3 and 0.07 eV at −4.", "At a charge of +1 the defect can capture a hole from the valence-band top, which frees 1.93 eV. The atoms then move, by 1.9 amu^½ Å in mass-weighted distance, and give 0.41 eV to phonons, so the emission peaks at 1.53 eV. Of that relaxation, 0.15 eV is the correction for the cell's size, mostly for the ions' polarisation beyond it. The motion and its forces are only those within the cell. By the forces that set off that motion, the phonons' mean energy is 35 meV, and so the Huang–Rhys factor is 12. That makes the band 0.28 eV wide at half its height in the cold, and 0.37 eV at 300 K. The two states' parabolas cross 1.4 eV up, which is the classical barrier to capture without light. Any error in DD-RSH-CAM's gap passes into these energies. Stiff modes rule the phonons' mean energy, so the Huang–Rhys factor is a lower bound. This isn't the light of a transition within Zr's own d or f shells, which wasn't calculated. This hybrid's light, as it's calculated here, wasn't checked against measurement.", "Where Zr has a partly filled d or f shell, its levels are less sure, since its starting structures and spins come from semilocal functionals, and a hybrid too can misplace such a shell.", "The level (0/−1) lies so near the conduction-band bottom that the charge −1 may not be stable."]}, "run_times": ["HSE06 single point, with a search for lower states, in our DFT code, 2 runs (48 atoms): 46 to 111 s each on 8 vCPUs (AMD EPYC).", "HSE06 relaxation, with a search for lower states, in our DFT code, 9 runs (48 atoms): 55 to 734 s each on 8 vCPUs (AMD EPYC, Intel Xeon).", "HSE06 band edges of the host in our DFT code (8 atoms): 5 s on 16 vCPUs (AMD EPYC).", "HSE06 relaxation of the host's own cell in our DFT code (8 atoms): 12 s on 8 vCPUs (AMD EPYC).", "HSE06 band edges of the host in our DFT code (8 atoms): 9 s on 8 vCPUs (AMD EPYC).", "DD-RSH-CAM single point, with a search for lower states, in our DFT code, 2 runs (48 atoms): 62 to 128 s each on 8 vCPUs (AMD EPYC).", "DD-RSH-CAM relaxation, with a search for lower states, in our DFT code, 9 runs (48 atoms): 63 to 2,258 s each on 8 vCPUs (AMD EPYC, Intel Xeon).", "DD-RSH-CAM band edges of the host in our DFT code (8 atoms): 8 s on 16 vCPUs (AMD EPYC).", "DD-RSH-CAM relaxation of the host's own cell in our DFT code (8 atoms): 11 s on 8 vCPUs (AMD EPYC).", "DD-RSH-CAM band edges of the host in our DFT code (8 atoms): 12 s on 8 vCPUs (AMD EPYC).", "HSE06 single point of a reference in our DFT code, 2 runs (2 atoms): 15 to 18 s each on 8 vCPUs (AMD EPYC).", "r²SCAN single point, with a search for lower states, in our DFT code, 4 runs (48 atoms): 29 to 238 s each on 8 vCPUs (AMD EPYC, Intel Xeon).", "r²SCAN single point of a reference in our DFT code, 2 runs (2 atoms): 4 to 6 s each on 8 vCPUs (AMD EPYC).", "G₀W₀ of the host in our DFT code (8 atoms): 8 s on 16 vCPUs (AMD EPYC).", "G₀W₀ of a doped supercell in our DFT code (48 atoms): 44 s on 16 vCPUs (AMD EPYC)."]}